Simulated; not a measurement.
{"material": "amorphous La₀.₆Zr₀.₄O₁.₇ on SiGe₃", "family": "amorphous insulators on silicon, germanium and other cubic channels", "design": {"channel": "SiGe3", "host": "La", "guest": "Zr", "share": 0.4, "nitrogen": 0}, "what": "one periodic stack of amorphous La₀.₆Zr₀.₄O₁.₇ and SiGe₃(001), with two interfaces", "formula": "La24Zr16Ge64O84Si24", "method": "A stack is periodic, with two abrupt interfaces on SiGe₃(001), and has no native oxide, interlayer, hydrogen or fixed charge. The insulator has just enough extra anions to take the electrons of the faces' cut bonds. The channel is an unstrained, ordered cell of eight atoms, and not a random alloy. The insulator was melted and quenched between the faces by the learned potential PET-MAD, with every mass set to 25 u, under restraints that keep the channel whole, its back bonds free of anions, the anions apart and the film unpolarised. Then r²SCAN relaxed it for up to about eight steps at one k-point, with the channel's inner planes held, and lined up the two sides by the potentials at their atoms. The insulator's edges are medians over 6 cells of the glass alone, which PET-MAD quenched and r²SCAN relaxed. They are from PBE0 with 1/ε∞ of exact exchange, in one snapshot of PET-MAD's zero-point and 300 K vibrations. The channel's edges are HSE06's at r²SCAN's lattice, with the valence edge raised as spin–orbit coupling raises r²SCAN's. The code is our DFT code, but for the channel's lattice and spin–orbit shift and the glass's ε∞, which are VASP's.", "check_against_measurements": {"summary": "This method failed its check, against internal photoemission from one group on 12 channels and photoemission from seven groups on silicon. Between channels, a change in the insulator's conduction edge over the channel's valence edge was 0.68 eV off (root mean square), where 0.5 was allowed and predicting no change gives 0.70. A change of insulator was 0.69 eV off for electrons, against 0.64, and 0.87 for holes, against 0.92. Without silica, both were about twice as far off as predicting no change. Against internal photoemission, the conduction edges of insulators other than silica lay 0.5 eV too low on silicon, on average, and 0.5 eV too high on germanium. Barriers for holes were 0.7 eV too high on average, and Al₂O₃'s and HfO₂'s on silicon 0.9 to 2.3 eV too high. Nine of the alloy channels weren't compared, SiGe among them. The channel's gap, which the barrier for electrons subtracts, is unchecked, as are the density, the permittivity and the bonds.", "properties": {}}, "caveats": ["The potential feels no long-range field, and it sets where the ions near the interface end up, and so the interface's dipole. Melting eight pairs again in r²SCAN moved their mean barriers by up to 0.7 eV, and the standard errors leave that out.", "A stack has a gap if r²SCAN gives it over 0.3 eV at its one k-point. The others are averaged in, and the mean is unsound if they are the majority.", "By our own rule, a cell is partly crystallised if its cations' strongest Bragg peak is over half a perfect crystal's. Glassy ones have 0.15 to 0.4 of it, and some lie between.", "The hybrid's gaps of these glasses can miss those of real films by about 2 eV either way. Silica's is 9.9 eV against a measured 8.9 (Afanas'ev and Stesmans, 2000)."], "this_stack": {"electron_barrier_ev": 3.037, "hole_barrier_ev": 1.696, "r2scan_gap_at_one_k_point_ev": 0.401}, "mean_of_all_stacks": {"electron_barrier_ev": 2.551, "hole_barrier_ev": 2.181, "percent_with_a_gap": 100.0}, "partly_crystallised": false, "strongest_bragg_peak_of_the_cations": 0.285, "mean_atom_of_the_channel_faces": {"bonds_to_insulator_anions": 1.875, "bonds_to_insulator_cations": 0.0, "bonds_along_the_face": 0.125, "share_with_under_four_bonds": 0.0}, "largest_force_left_ev_angstrom": 0.198, "quench_ps": 13.8, "structure_from_learned_potential": {"lattice_angstrom": [[11.229, 0.0, 0.0], [0.0, 11.229, 0.0], [0.0, 0.0, 31.557]], "sites_fractional": [["Ge", 0.037, 0.0183, 0.447], ["Ge", 0.2384, 0.2518, 0.4453], ["Ge", 0.016, 0.5045, 0.4358], ["Ge", 0.2301, 0.7119, 0.4379], ["Ge", 0.5229, 0.023, 0.4406], ["Ge", 0.7302, 0.2423, 0.4423], ["Ge", 0.5534, 0.5319, 0.4421], ["Ge", 0.7061, 0.7065, 0.4466], ["Ge", 0.3722, 0.1294, 0.4], ["Ge", 0.384, 0.6105, 0.3977], ["Ge", 0.8789, 0.1187, 0.4037], ["Ge", 0.8673, 0.6269, 0.4003], ["Si", 0.1302, 0.3709, 0.3942], ["Si", 0.1329, 0.8755, 0.3998], ["Si", 0.6329, 0.382, 0.3955], ["Si", 0.6322, 0.8721, 0.4012], ["Si", 0.2526, 0.9998, 0.3564], ["Si", 0.2526, 0.4961, 0.354], ["Si", 0.7528, 0.9967, 0.3577], ["Si", 0.7547, 0.5019, 0.3539], ["Ge", 0.9968, 0.2471, 0.356], ["Ge", 0.9992, 0.7542, 0.3573], ["Ge", 0.5, 0.2542, 0.3561], ["Ge", 0.5011, 0.7537, 0.3566], ["Ge", 0.1264, 0.1236, 0.3114], ["Ge", 0.3736, 0.3764, 0.3114], ["Ge", 0.1264, 0.6236, 0.3114], ["Ge", 0.3736, 0.8764, 0.3114], ["Ge", 0.6264, 0.1236, 0.3114], ["Ge", 0.8736, 0.3764, 0.3114], ["Ge", 0.6264, 0.6236, 0.3114], ["Ge", 0.8736, 0.8764, 0.3114], ["Ge", 0.0014, 0.9986, 0.2659], ["Ge", 0.2486, 0.2514, 0.2659], ["Ge", 0.0014, 0.4986, 0.2659], ["Ge", 0.2486, 0.7514, 0.2659], ["Ge", 0.5014, 0.9986, 0.2659], ["Ge", 0.7486, 0.2514, 0.2659], ["Ge", 0.5014, 0.4986, 0.2659], ["Ge", 0.7486, 0.7514, 0.2659], ["Ge", 0.3736, 0.1236, 0.2214], ["Ge", 0.3736, 0.6236, 0.2214], ["Ge", 0.8736, 0.1236, 0.2214], ["Ge", 0.8736, 0.6236, 0.2214], ["Si", 0.1264, 0.3764, 0.2214], ["Si", 0.1264, 0.8764, 0.2214], ["Si", 0.6264, 0.3764, 0.2214], ["Si", 0.6264, 0.8764, 0.2214], ["Si", 0.2486, 0.9986, 0.1779], ["Si", 0.2486, 0.4986, 0.1779], ["Si", 0.7486, 0.9986, 0.1779], ["Si", 0.7486, 0.4986, 0.1779], ["Ge", 0.0014, 0.2514, 0.1779], ["Ge", 0.0014, 0.7514, 0.1779], ["Ge", 0.5014, 0.2514, 0.1779], ["Ge", 0.5014, 0.7514, 0.1779], ["Ge", 0.1264, 0.1236, 0.1334], ["Ge", 0.3736, 0.3764, 0.1334], ["Ge", 0.1264, 0.6236, 0.1334], ["Ge", 0.3736, 0.8764, 0.1334], ["Ge", 0.6264, 0.1236, 0.1334], ["Ge", 0.8736, 0.3764, 0.1334], ["Ge", 0.6264, 0.6236, 0.1334], ["Ge", 0.8736, 0.8764, 0.1334], ["Ge", 0.0011, 0.0001, 0.0878], ["Ge", 0.2501, 0.2519, 0.0887], ["Ge", 0.0044, 0.4967, 0.0856], ["Ge", 0.2523, 0.7488, 0.0863], ["Ge", 0.5033, 0.9986, 0.0856], ["Ge", 0.7498, 0.2523, 0.085], ["Ge", 0.5058, 0.4956, 0.0879], ["Ge", 0.7491, 0.7532, 0.0873], ["Ge", 0.3769, 0.1322, 0.0436], ["Ge", 0.3804, 0.6159, 0.0428], ["Ge", 0.8777, 0.1241, 0.0407], ["Ge", 0.8753, 0.6264, 0.043], ["Si", 0.136, 0.3736, 0.0416], ["Si", 0.1328, 0.8833, 0.044], ["Si", 0.6312, 0.3832, 0.04], ["Si", 0.6334, 0.8797, 0.0402], ["Si", 0.2433, 0.021, 0.0016], ["Si", 0.2708, 0.4807, 0.9979], ["Si", 0.7712, 0.9892, 0.9958], ["Si", 0.7454, 0.5193, 0.9971], ["Ge", 0.0363, 0.2223, 0.9977], ["Ge", 0.9851, 0.7777, 0.0018], ["Ge", 0.4836, 0.275, 0.9967], ["Ge", 0.533, 0.721, 0.9997], ["O", 0.5492, 0.1047, 0.5841], ["O", 0.8704, 0.8854, 0.9834], ["O", 0.2956, 0.336, 0.4857], ["O", 0.2943, 0.0053, 0.6738], ["Zr", 0.2367, 0.3961, 0.7439], ["O", 0.9772, 0.2501, 0.5577], ["Zr", 0.4408, 0.5988, 0.6985], ["La", 0.7974, 0.7191, 0.5699], ["O", 0.1734, 0.6839, 0.8812], ["O", 0.9295, 0.3527, 0.8747], ["O", 0.6573, 0.8481, 0.8922], ["O", 0.6133, 0.1447, 0.4609], ["O", 0.3987, 0.869, 0.6095], ["O", 0.8632, 0.5356, 0.6975], ["Zr", 0.9932, 0.0181, 0.813], ["O", 0.2762, 0.2003, 0.8825], ["La", 0.3862, 0.1345, 0.8134], ["Zr", 0.8898, 0.225, 0.6187], ["O", 0.4791, 0.314, 0.823], ["O", 0.396, 0.483, 0.7483], ["O", 0.3053, 0.7267, 0.4853], ["O", 0.9259, 0.5414, 0.5581], ["O", 0.5391, 0.047, 0.6668], ["La", 0.4272, 0.3549, 0.8919], ["Zr", 0.0235, 0.4669, 0.6884], ["O", 0.9327, 0.0891, 0.7566], ["O", 0.6543, 0.3137, 0.7305], ["Zr", 0.8474, 0.638, 0.816], ["La", 0.7488, 0.743, 0.7025], ["Zr", 0.2315, 0.5556, 0.8406], ["O", 0.8437, 0.0494, 0.5951], ["O", 0.1795, 0.6824, 0.5723], ["O", 0.211, 0.4385, 0.5819], ["La", 0.3628, 0.8646, 0.5342], ["O", 0.2327, 0.4233, 0.6787], ["O", 0.2877, 0.0527, 0.5669], ["Zr", 0.8808, 0.3786, 0.5331], ["O", 0.6482, 0.6163, 0.9775], ["O", 0.1254, 0.6035, 0.4569], ["La", 0.0059, 0.5532, 0.9104], ["Zr", 0.0816, 0.5533, 0.5927], ["O", 0.195, 0.4005, 0.8067], ["O", 0.2346, 0.6995, 0.8008], ["O", 0.2001, 0.5601, 0.9643], ["O", 0.5276, 0.0942, 0.7568], ["O", 0.831, 0.9665, 0.8354], ["O", 0.1708, 0.4256, 0.8897], ["O", 0.3645, 0.2327, 0.6375], ["La", 0.102, 0.7413, 0.7433], ["O", 0.5364, 0.756, 0.6785], ["O", 0.8446, 0.6768, 0.8822], ["O", 0.823, 0.4619, 0.959], ["O", 0.7826, 0.9602, 0.6739], ["Zr", 0.9494, 0.9344, 0.6412], ["O", 0.4773, 0.7535, 0.9485], ["La", 0.0884, 0.0703, 0.5507], ["O", 0.4511, 0.4056, 0.5728], ["Zr", 0.6746, 0.0217, 0.6215], ["Zr", 0.2358, 0.8518, 0.8347], ["O", 0.3991, 0.5504, 0.8637], ["O", 0.0037, 0.96, 0.496], ["O", 0.7302, 0.0425, 0.9508], ["Zr", 0.1109, 0.2599, 0.8894], ["O", 0.0881, 0.6117, 0.6525], ["O", 0.8813, 0.7715, 0.6327], ["O", 0.7535, 0.334, 0.5778], ["La", 0.3412, 0.5275, 0.5252], ["O", 0.5357, 0.0585, 0.8589], ["O", 0.0015, 0.2568, 0.9443], ["O", 0.3775, 0.9193, 0.7974], ["O", 0.7442, 0.2066, 0.6553], ["O", 0.7519, 0.7322, 0.4977], ["O", 0.7517, 0.3062, 0.4928], ["O", 0.0576, 0.3134, 0.7269], ["O", 0.0123, 0.5613, 0.8324], ["O", 0.1038, 0.5357, 0.7424], ["O", 0.9636, 0.3873, 0.6338], ["O", 0.9627, 0.4213, 0.4778], ["O", 0.4918, 0.4282, 0.6679], ["La", 0.7378, 0.0959, 0.7281], ["O", 0.0775, 0.9146, 0.5972], ["La", 0.4461, 0.9104, 0.722], ["O", 0.3711, 0.3884, 0.9767], ["O", 0.8034, 0.4773, 0.7954], ["La", 0.7043, 0.4369, 0.6657], ["La", 0.5748, 0.2784, 0.5406], ["O", 0.6703, 0.613, 0.6171], ["La", 0.6233, 0.9033, 0.8197], ["O", 0.3212, 0.9562, 0.9661], ["La", 0.9785, 0.3704, 0.799], ["La", 0.7717, 0.2989, 0.9152], ["La", 0.5126, 0.9841, 0.9231], ["La", 0.6092, 0.6403, 0.8934], ["O", 0.0521, 0.177, 0.8351], ["O", 0.027, 0.7481, 0.9486], ["O", 0.3832, 0.6092, 0.635], ["Zr", 0.3476, 0.4098, 0.6265], ["O", 0.5304, 0.2228, 0.9466], ["O", 0.008, 0.1224, 0.6512], ["O", 0.4658, 0.6898, 0.5523], ["O", 0.0651, 0.8898, 0.6884], ["O", 0.2918, 0.2202, 0.744], ["O", 0.143, 0.1093, 0.9813], ["Zr", 0.3872, 0.0597, 0.6202], ["La", 0.4753, 0.2347, 0.7051], ["La", 0.2591, 0.7614, 0.9398], ["O", 0.5231, 0.4658, 0.4909], ["O", 0.1326, 0.9402, 0.7801], ["La", 0.1225, 0.1005, 0.7135], ["O", 0.0703, 0.915, 0.861], ["O", 0.6608, 0.67, 0.8217], ["Zr", 0.5228, 0.7204, 0.6114], ["O", 0.6488, 0.8582, 0.5973], ["O", 0.8942, 0.7393, 0.767], ["O", 0.6572, 0.8887, 0.7464], ["O", 0.3456, 0.8694, 0.8835], ["O", 0.4639, 0.9648, 0.486], ["La", 0.8717, 0.8747, 0.9019], ["O", 0.6361, 0.4277, 0.8917], ["La", 0.2182, 0.7897, 0.6396], ["O", 0.3089, 0.7312, 0.7089], ["O", 0.1393, 0.1351, 0.466], ["O", 0.614, 0.5762, 0.7211], ["La", 0.5946, 0.456, 0.7855]]}, "structure_after_r2scan": {"lattice_angstrom": [[11.229, 0.0, 0.0], [0.0, 11.229, 0.0], [0.0, 0.0, 31.557]], "sites_fractional": [["Ge", 0.0287, 0.0182, 0.4457], ["Ge", 0.241, 0.2402, 0.4497], ["Ge", 0.0194, 0.5012, 0.4436], ["Ge", 0.2281, 0.7221, 0.4465], ["Ge", 0.5201, 0.0219, 0.4364], ["Ge", 0.7209, 0.2433, 0.4399], ["Ge", 0.5394, 0.5298, 0.445], ["Ge", 0.693, 0.7032, 0.4476], ["Ge", 0.3677, 0.1299, 0.3971], ["Ge", 0.3764, 0.619, 0.4014], ["Ge", 0.8764, 0.1243, 0.4029], ["Ge", 0.8684, 0.6242, 0.4039], ["Si", 0.1333, 0.3705, 0.3982], ["Si", 0.1297, 0.874, 0.4011], ["Si", 0.6232, 0.3857, 0.3958], ["Si", 0.6314, 0.8692, 0.399], ["Si", 0.2491, 0.9964, 0.3562], ["Si", 0.2525, 0.4977, 0.3567], ["Si", 0.7529, 0.9977, 0.3578], ["Si", 0.7542, 0.5016, 0.3555], ["Ge", 0.0001, 0.2507, 0.3569], ["Ge", 0.9979, 0.7509, 0.3588], ["Ge", 0.4988, 0.2546, 0.3555], ["Ge", 0.4982, 0.7513, 0.3565], ["Ge", 0.1264, 0.1236, 0.3114], ["Ge", 0.3736, 0.3764, 0.3114], ["Ge", 0.1264, 0.6236, 0.3114], ["Ge", 0.3736, 0.8764, 0.3114], ["Ge", 0.6264, 0.1236, 0.3114], ["Ge", 0.8736, 0.3764, 0.3114], ["Ge", 0.6264, 0.6236, 0.3114], ["Ge", 0.8736, 0.8764, 0.3114], ["Ge", 0.0014, 0.9986, 0.2659], ["Ge", 0.2486, 0.2514, 0.2659], ["Ge", 0.0014, 0.4986, 0.2659], ["Ge", 0.2486, 0.7514, 0.2659], ["Ge", 0.5014, 0.9986, 0.2659], ["Ge", 0.7486, 0.2514, 0.2659], ["Ge", 0.5014, 0.4986, 0.2659], ["Ge", 0.7486, 0.7514, 0.2659], ["Ge", 0.3736, 0.1236, 0.2214], ["Ge", 0.3736, 0.6236, 0.2214], ["Ge", 0.8736, 0.1236, 0.2214], ["Ge", 0.8736, 0.6236, 0.2214], ["Si", 0.1264, 0.3764, 0.2214], ["Si", 0.1264, 0.8764, 0.2214], ["Si", 0.6264, 0.3764, 0.2214], ["Si", 0.6264, 0.8764, 0.2214], ["Si", 0.2486, 0.9986, 0.1779], ["Si", 0.2486, 0.4986, 0.1779], ["Si", 0.7486, 0.9986, 0.1779], ["Si", 0.7486, 0.4986, 0.1779], ["Ge", 0.0014, 0.2514, 0.1779], ["Ge", 0.0014, 0.7514, 0.1779], ["Ge", 0.5014, 0.2514, 0.1779], ["Ge", 0.5014, 0.7514, 0.1779], ["Ge", 0.1264, 0.1236, 0.1334], ["Ge", 0.3736, 0.3764, 0.1334], ["Ge", 0.1264, 0.6236, 0.1334], ["Ge", 0.3736, 0.8764, 0.1334], ["Ge", 0.6264, 0.1236, 0.1334], ["Ge", 0.8736, 0.3764, 0.1334], ["Ge", 0.6264, 0.6236, 0.1334], ["Ge", 0.8736, 0.8764, 0.1334], ["Ge", 0.9969, 0.0021, 0.0886], ["Ge", 0.2469, 0.2534, 0.0896], ["Ge", 0.0015, 0.4978, 0.0868], ["Ge", 0.2496, 0.7492, 0.088], ["Ge", 0.5011, 0.9995, 0.0874], ["Ge", 0.7479, 0.2529, 0.0864], ["Ge", 0.5036, 0.4961, 0.0894], ["Ge", 0.7464, 0.7541, 0.0882], ["Ge", 0.3718, 0.129, 0.046], ["Ge", 0.3737, 0.6141, 0.0457], ["Ge", 0.8718, 0.1254, 0.0413], ["Ge", 0.869, 0.6238, 0.0444], ["Si", 0.1283, 0.3728, 0.0427], ["Si", 0.1245, 0.8786, 0.0463], ["Si", 0.6249, 0.3801, 0.0418], ["Si", 0.6252, 0.8784, 0.0416], ["Si", 0.2352, 0.0163, 0.006], ["Si", 0.2649, 0.4803, 0.001], ["Si", 0.7625, 0.9879, 0.9984], ["Si", 0.7337, 0.5193, 0.9997], ["Ge", 0.0291, 0.2227, 0.998], ["Ge", 0.9747, 0.7754, 0.0035], ["Ge", 0.4756, 0.2717, 0.9992], ["Ge", 0.5191, 0.7208, 0.0022], ["O", 0.5055, 0.0812, 0.5822], ["O", 0.8619, 0.8847, 0.9874], ["O", 0.3119, 0.3039, 0.4918], ["O", 0.2504, 0.9929, 0.677], ["Zr", 0.1924, 0.376, 0.7482], ["O", 0.9467, 0.2294, 0.5602], ["Zr", 0.3875, 0.5771, 0.7034], ["La", 0.7415, 0.6863, 0.5717], ["O", 0.1521, 0.6756, 0.8804], ["O", 0.9042, 0.3541, 0.8775], ["O", 0.6266, 0.8438, 0.8961], ["O", 0.6102, 0.1398, 0.4572], ["O", 0.3632, 0.8524, 0.6159], ["O", 0.8235, 0.5136, 0.7041], ["Zr", 0.9541, 0.0069, 0.8143], ["O", 0.2461, 0.1945, 0.8833], ["La", 0.3495, 0.1197, 0.8159], ["Zr", 0.8474, 0.2058, 0.619], ["O", 0.4441, 0.2994, 0.8275], ["O", 0.3444, 0.4751, 0.7569], ["O", 0.2934, 0.7494, 0.4948], ["O", 0.883, 0.5212, 0.5605], ["O", 0.4965, 0.0335, 0.6675], ["La", 0.3952, 0.3479, 0.8945], ["Zr", 0.982, 0.4491, 0.6908], ["O", 0.888, 0.0736, 0.7587], ["O", 0.6135, 0.2967, 0.7335], ["Zr", 0.8086, 0.6293, 0.8189], ["La", 0.7007, 0.7225, 0.7076], ["Zr", 0.2064, 0.5435, 0.8397], ["O", 0.8003, 0.0326, 0.5957], ["O", 0.1411, 0.6596, 0.5743], ["O", 0.1717, 0.4238, 0.5856], ["La", 0.4109, 0.8787, 0.5401], ["O", 0.206, 0.4176, 0.6846], ["O", 0.2651, 0.0265, 0.5669], ["Zr", 0.8539, 0.3589, 0.5342], ["O", 0.6363, 0.618, 0.9821], ["O", 0.132, 0.6004, 0.4638], ["La", 0.9801, 0.5508, 0.909], ["Zr", 0.0385, 0.5364, 0.5953], ["O", 0.1503, 0.3788, 0.8126], ["O", 0.1986, 0.6878, 0.8008], ["O", 0.1974, 0.5603, 0.9674], ["O", 0.4896, 0.0776, 0.7594], ["O", 0.7943, 0.9539, 0.8378], ["O", 0.1525, 0.4268, 0.8929], ["O", 0.32, 0.2175, 0.6392], ["La", 0.0591, 0.7227, 0.7446], ["O", 0.487, 0.7367, 0.6858], ["O", 0.8096, 0.6684, 0.8853], ["O", 0.8075, 0.4597, 0.9615], ["O", 0.7368, 0.9308, 0.6722], ["Zr", 0.9069, 0.9167, 0.6402], ["O", 0.4549, 0.746, 0.9523], ["La", 0.0685, 0.0522, 0.5501], ["O", 0.4176, 0.3959, 0.5761], ["Zr", 0.6331, 0.0082, 0.6215], ["Zr", 0.1974, 0.8388, 0.8354], ["O", 0.375, 0.5392, 0.8612], ["O", 0.9822, 0.957, 0.4925], ["O", 0.7179, 0.0389, 0.9536], ["Zr", 0.0849, 0.2627, 0.8856], ["O", 0.0466, 0.5909, 0.6555], ["O", 0.8598, 0.7532, 0.6218], ["O", 0.7194, 0.3118, 0.575], ["La", 0.3103, 0.5416, 0.5339], ["O", 0.5038, 0.05, 0.861], ["O", 0.9945, 0.25, 0.9446], ["O", 0.3412, 0.904, 0.7993], ["O", 0.6979, 0.1854, 0.6546], ["O", 0.7162, 0.7402, 0.4993], ["O", 0.73, 0.3127, 0.4895], ["O", 0.0215, 0.2952, 0.7285], ["O", 0.9754, 0.5583, 0.8331], ["O", 0.0569, 0.5129, 0.7474], ["O", 0.9179, 0.3681, 0.6373], ["O", 0.9661, 0.4142, 0.4844], ["O", 0.4486, 0.4109, 0.6727], ["La", 0.697, 0.0741, 0.7272], ["O", 0.0485, 0.9148, 0.6008], ["La", 0.3984, 0.8945, 0.7247], ["O", 0.3645, 0.3856, 0.9815], ["O", 0.7586, 0.4665, 0.8025], ["La", 0.6624, 0.4159, 0.6724], ["La", 0.5302, 0.2748, 0.538], ["O", 0.6322, 0.6047, 0.6302], ["La", 0.5865, 0.8928, 0.8208], ["O", 0.31, 0.9491, 0.9706], ["La", 0.9346, 0.3628, 0.7991], ["La", 0.7448, 0.2989, 0.9169], ["La", 0.4907, 0.9816, 0.9249], ["La", 0.5794, 0.6356, 0.8956], ["O", 0.0077, 0.1663, 0.8366], ["O", 0.01, 0.7414, 0.9508], ["O", 0.3419, 0.5917, 0.6372], ["Zr", 0.3078, 0.3941, 0.6291], ["O", 0.5154, 0.2152, 0.9495], ["O", 0.9551, 0.1048, 0.6557], ["O", 0.4501, 0.6733, 0.5585], ["O", 0.016, 0.8682, 0.6889], ["O", 0.2521, 0.203, 0.7481], ["O", 0.1363, 0.1078, 0.9879], ["Zr", 0.3454, 0.0448, 0.6241], ["La", 0.4325, 0.2176, 0.7082], ["La", 0.2355, 0.7601, 0.9391], ["O", 0.5014, 0.4749, 0.4945], ["O", 0.0943, 0.9277, 0.782], ["La", 0.077, 0.08, 0.7152], ["O", 0.031, 0.9015, 0.8627], ["O", 0.6235, 0.6676, 0.825], ["Zr", 0.4824, 0.7051, 0.6207], ["O", 0.6002, 0.8433, 0.596], ["O", 0.8503, 0.7258, 0.7686], ["O", 0.6165, 0.8736, 0.7482], ["O", 0.3087, 0.8698, 0.8845], ["O", 0.4493, 0.9763, 0.4809], ["La", 0.8397, 0.8682, 0.9031], ["O", 0.6041, 0.4233, 0.8972], ["La", 0.1754, 0.7753, 0.6391], ["O", 0.2598, 0.7134, 0.7108], ["O", 0.1329, 0.1298, 0.4665], ["O", 0.5629, 0.5584, 0.7269], ["La", 0.5497, 0.4469, 0.7905]]}, "definitions": "The barrier for holes is the channel's valence edge less the insulator's, and that for electrons is the insulator's conduction edge less the channel's. By our own rule, the glass's valence edge passes over one filled level for every 20 anions, which in oxides usually puts it 0.2 to 0.7 eV under the highest, and with nitrogen can put it further. Its conduction edge passes over up to as many empty levels that are spread over fewer than ten atoms.", "run_times": ["r²SCAN and HSE06 on the channel's crystal in our DFT code (8 atoms): 227 s on 16 vCPUs (AMD EPYC).", "melt, quench and vibrations of the glass with PET-MAD, 6 runs (100 atoms): 2,197 to 2,716 s each on 4 vCPUs (AMD EPYC).", "r²SCAN relaxation of the glass in our DFT code, 6 runs (100 atoms): 167 to 1,066 s each on 16 vCPUs (AMD EPYC, Intel Xeon).", "levels of the glass in our DFT code, once with HSE06 and twice with dielectric-dependent PBE0, 6 runs (100 atoms): 274 to 711 s each on 16 vCPUs (AMD EPYC, Intel Xeon).", "melt and quench of the insulator on the channel with PET-MAD, 10 runs (212 atoms): 461 to 1,265 s each on 16 vCPUs (AMD EPYC, Intel Xeon).", "r²SCAN relaxation of the stack in our DFT code, 10 runs (212 atoms): 205 to 737 s each on 16 vCPUs (AMD EPYC, Intel Xeon)."]}